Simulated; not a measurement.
{"title": "First ligand exchange, on β-Si₃N₄(0001) with 6.0 NH₂ and 6.0 NH per nm²: Hf(NEtMe)₄ binds at N–H and loses NEtMe as HNEtMe", "sort": "first ligand exchange", "process": "Steps of this sort occur in a precursor's half-cycle of atomic layer deposition. These molecules and this surface are one of many combinations that were calculated for comparison, and need not be a working process.", "equation": "N–H* + Hf(NEtMe)₄ → N–Hf(NEtMe)₃* + HNEtMe", "notation": "A star marks what is bound to the surface. NEtMe is ethylmethylamido.", "surface": "β-Si₃N₄(0001) with 6.0 NH₂ and 6.0 NH per nm²", "molecules": ["Hf(NEtMe)₄, tetrakis(ethylmethylamido)hafnium (TEMAH)", "HNEtMe, ethylmethylamine"], "series": [{"series": "on several surfaces: Hf(NEtMe)₄ binds at X–H and loses NEtMe as HNEtMe", "what_changes": "the surface", "here": "β-Si₃N₄(0001) with 6.0 NH₂ and 6.0 NH per nm²"}, {"series": "on β-Si₃N₄(0001) with 6.0 NH₂ and 6.0 NH per nm²: M(NEtMe)₄ binds at N–H and loses NEtMe as HNEtMe", "what_changes": "the central atom M", "here": "Hf"}, {"series": "on β-Si₃N₄(0001) with 6.0 NH₂ and 6.0 NH per nm²: HfL₄ binds at N–H and loses L as HL", "what_changes": "the ligand L", "here": "NEtMe"}, {"series": "on β-Si₃N₄(0001) with 6.0 NH₂ and 6.0 NH per nm²: Hf(NEtMe)₄ loses one NEtMe after another, the first as it arrives from the gas", "what_changes": "the number of ligands already lost", "here": 0}], "method": {"slab": "The slab was cut from the bulk crystal, with five atomic planes. Its lowest layers are held at the bulk's places, and their cut bonds are capped with H. Its top was annealed with the learned potential PET-MAD-S 1.6, and r²SCAN+rVV10 then chose among several forms. The cell has r²SCAN+rVV10's own lattice constants. The crystal's own narrow channels run straight through the slab, to its held back. For this record DFT relaxed all but the 60 held atoms of the slab's 159 (Si₄₅N₆₉H₄₅), in a periodic cell of 13.16 by 13.16 Å at 120° (1.50 nm²) that is 30 Å high.", "dft": "Plane-wave PAW DFT in our DFT code, with a cutoff of 510 eV (around which the plane waves fade out), the Γ point alone, Gaussian smearing of 0.01 eV and a dipole correction. Each gas is one molecule in a box, at the same cutoff. Structures were converged on r²SCAN+rVV10's own forces, to 0.03 eV/Å unless a doubt says otherwise, by our optimiser, in which a learned potential only chooses the next point. Each energy is then a single point with a search for lower electronic states, magnetic ones included. The values in HSE06-D3(BJ), rev-vdW-DF2, RPBE and ωB97M-V are such single points on r²SCAN+rVV10's structures, and not those methods' own minima or saddles. RPBE has no dispersion term, so can put a state that dispersion binds, as it does a large adsorbed molecule, far too high.", "search": "Paths were searched with the potential PET-MAD (PET-MAD-S 1.6, learned from r²SCAN without spin), with D3(BJ) added. From 18 choices of reacting atoms it relaxed 224 poses with the bonds half made, tried to climb from 32 of them to saddles, and drove the bonds from 20 other starts, and found 36 paths, repeats included. The choices were of these sorts: at an NH₂ bonded to one Si, with that group's own hydrogen; at an NH bonded to two Si, with that group's own hydrogen; at an NH₂ bonded to one Si, with the proton of a neighbour, an NH bonded to two Si; at an NH bonded to two Si, with the proton of a neighbour, an NH₂ bonded to one Si; at an NH bonded to two Si, with that group's own hydrogen, from a start that also touches an NH₂ bonded to one Si; at an NH₂ bonded to one Si, with that group's own hydrogen, from a start that also touches an NH bonded to two Si; at an NH₂ bonded to one Si, with that group's own hydrogen, from a start that also touches an NH₂ bonded to one Si. A second learned potential made 192 further searches for saddles and relaxed 200 poses of the adsorbed gas. The path that is given began as the second potential's proposal. 9 of the lowest paths were then tried in DFT. The record gives one that runs downhill from the gas if there is one, and otherwise the lowest, preferring those without side reactions. Each saddle has a negative curvature in DFT, and was followed down on both sides. A lower path, or another reaction altogether, may exist. Any barrier between the gas and the path's start wasn't searched for in DFT.", "zero_point_terms": "They are harmonic, from the vibrations of 16 atoms at and around the reacting bonds, with all the others held. Each is for r²SCAN+rVV10's own states, and needn't suit a method whose value is between others. None is given for a value whose free molecule isn't wholly among those atoms.", "warnings": "The optimiser's points go through the program's interface for dynamics, which can warn of a trajectory's energy whenever the search jumps to an unrelated structure. A real change of electronic state at a given structure shows against its single point, and is then listed as a doubt."}, "known_errors": ["This sort of step missed our check against measurements. Against 4 measured apparent activation energies, of silanes with silica's OH and of water with Al–CH₃, with zero-point terms added, r²SCAN+rVV10 was off by 0.27 eV on average (31% of their mean size), and too low in 2. On the same structures the error was 0.26 eV (30%) in HSE06-D3(BJ), 0.28 eV (33%) in rev-vdW-DF2, 0.48 eV (56%) in RPBE. Of 5 differences over 0.3 eV between those cases, r²SCAN+rVV10 had the right sign in 3, and was off by 0.45 eV (55%) on average. One reference was measured in supercritical CO₂, and one is our slope through two measured rates. No barrier of a metal precursor, or on a nitride, was checked. As a rough test of energies, one molecule's ligand exchanges in r²SCAN+rVV10 released this share of a whole cycle's measured heat, which includes the film's condensation: 72% for Al₂O₃.", "In 97 random steps of this kind, searched with one potential, a second search with twice the tries found a path more than 0.1 eV lower, or one with no barrier, in 16, where barriers averaged 0.9 eV. Three slower ones hadn't ended, and neither search can find a mechanism that wasn't among its routes.", "On our structures, mostly of non-metals, VASP's single points repeated 133 of r²SCAN+rVV10's barriers to 0.008 eV on average (1% of their mean size), and 159 reaction energies to 0.012 eV (1%). A finer k-mesh moved such values by under 0.01 eV on average (under 1%), and by 0.17 eV at most.", "Energies are electronic ones, extrapolated to no smearing, with no zero-point, thermal or entropy terms and no spin–orbit coupling. They hold for this slab and coverage, and the slab's size wasn't varied for this case."], "doubts": ["Some of these results are doubtful; see the notes after them."], "reacting_bonds": {"site_and_mechanism": "at an NH₂ bonded to one Si, with that group's own hydrogen", "bonds_to_form": ["H137–N175", "Hf160–N134"], "bonds_to_break": ["N134–H137"], "bonds_free_to_break_or_stay": ["Hf160–N175"]}, "outcome": "One saddle was found on the path.", "values": [{"quantity": "barrier", "definition": "The energy of the saddle less that of the adsorbed complex. The path itself starts 0.14 eV above the latter, and no barrier between those two was calculated.", "eV": {"r²SCAN+rVV10": 0.87, "HSE06-D3(BJ)": 0.87, "rev-vdW-DF2": 0.97, "RPBE": 1.76, "ωB97M-V": 0.92}, "agreement": "The slab's 4 methods with dispersion span 0.10 eV, or 11% of r²SCAN+rVV10's value.", "zero_point_term_to_add_eV": {"r²SCAN+rVV10": -0.08}}, {"quantity": "saddle's energy from the gas", "definition": "The energy of the saddle less that of the reactants apart. It's negative where the saddle lies below the gas's level.", "eV": {"r²SCAN+rVV10": -0.11, "HSE06-D3(BJ)": -0.17, "rev-vdW-DF2": 0.14, "RPBE": 2.4, "ωB97M-V": -0.12}, "agreement": "The slab's 4 methods with dispersion disagree on the sign, and span 0.31 eV, or 282% of r²SCAN+rVV10's value. RPBE, without dispersion, has the opposite sign to r²SCAN+rVV10."}, {"quantity": "reverse barrier", "definition": "The energy of the saddle less that of the path's end.", "eV": {"r²SCAN+rVV10": 0.38, "HSE06-D3(BJ)": 0.38, "rev-vdW-DF2": 0.34, "RPBE": 0.27, "ωB97M-V": 0.54}, "agreement": "The slab's 4 methods with dispersion span 0.20 eV, or 53% of r²SCAN+rVV10's value.", "zero_point_term_to_add_eV": {"r²SCAN+rVV10": -0.14}}, {"quantity": "largest rise", "definition": "Each method's own largest rise from one state to a later one, between the reactants and the products, among the states that it calculated. In r²SCAN+rVV10 it's from the adsorbed complex to the saddle.", "eV": {"r²SCAN+rVV10": 0.87, "HSE06-D3(BJ)": 0.87, "rev-vdW-DF2": 0.97, "RPBE": 2.4, "ωB97M-V": 0.92}, "agreement": "The slab's 4 methods with dispersion span 0.10 eV, or 11% of r²SCAN+rVV10's value.", "zero_point_term_to_add_eV": {"r²SCAN+rVV10": -0.08}}, {"quantity": "adsorption energy", "definition": "The energy of the adsorbed complex less that of the reactants apart. It's negative where the gas binds, before it reacts. Only places near the reacting sites were searched.", "eV": {"r²SCAN+rVV10": -0.98, "HSE06-D3(BJ)": -1.04, "rev-vdW-DF2": -0.83, "RPBE": 0.64, "ωB97M-V": -1.04}, "agreement": "The slab's 4 methods with dispersion agree on the sign, and span 0.21 eV, or 21% of r²SCAN+rVV10's value. RPBE, without dispersion, has the opposite sign to r²SCAN+rVV10."}, {"quantity": "reaction energy", "definition": "The energy of the products apart less that of the reactants apart. It's negative where the step releases energy. The surface after was relaxed from this path's end, and may not be in its lowest form.", "eV": {"r²SCAN+rVV10": -0.58, "HSE06-D3(BJ)": -0.78, "rev-vdW-DF2": -0.45, "RPBE": 0.56, "ωB97M-V": -0.67}, "agreement": "The slab's 4 methods with dispersion agree on the sign, and span 0.33 eV, or 57% of r²SCAN+rVV10's value. RPBE, without dispersion, has the opposite sign to r²SCAN+rVV10."}, {"quantity": "reaction energy to the lowest product found", "definition": "The same equation's energy, to the lowest product of a separate search over sites and conformers, which a learned potential proposed and DFT relaxed. No path to that product was calculated. This case's series take this value. Its route or site, before it relaxed: at an NH₂ bonded to one Si, with that group's own hydrogen. In it N134 is bonded to H140, Si86 and Hf160; Hf160 is bonded to N175, N187, N134, N199 and N143. It's the lower of the two in r²SCAN+rVV10, but in RPBE the product of the plain reaction energy lies lower.", "eV": {"r²SCAN+rVV10": -0.71, "HSE06-D3(BJ)": -0.83, "rev-vdW-DF2": -0.52, "RPBE": 0.72, "ωB97M-V": -0.87}, "agreement": "The slab's 4 methods with dispersion agree on the sign, and span 0.35 eV, or 49% of r²SCAN+rVV10's value. RPBE, without dispersion, has the opposite sign to r²SCAN+rVV10."}, {"quantity": "reaction energy before anything leaves", "definition": "The energy of the path's end less that of the reactants apart.", "eV": {"r²SCAN+rVV10": -0.49, "HSE06-D3(BJ)": -0.55, "rev-vdW-DF2": -0.2, "RPBE": 2.13, "ωB97M-V": -0.65}, "agreement": "The slab's 4 methods with dispersion agree on the sign, and span 0.45 eV, or 92% of r²SCAN+rVV10's value. RPBE, without dispersion, has the opposite sign to r²SCAN+rVV10."}, {"quantity": "desorption energy of what leaves", "definition": "The energy of the products apart less that of the path's end. It includes the surface's relaxation afterwards, and no barrier to it was searched for.", "eV": {"r²SCAN+rVV10": -0.09, "HSE06-D3(BJ)": -0.22, "rev-vdW-DF2": -0.24, "RPBE": -1.57, "ωB97M-V": -0.01}, "agreement": "The slab's 4 methods with dispersion agree on the sign, and span 0.23 eV. RPBE, without dispersion, has the same sign as r²SCAN+rVV10."}], "rate_constants": {"about": "log₁₀ of rates in s⁻¹ over one saddle at one site, by harmonic transition-state theory. Each takes its method's energies, and r²SCAN+rVV10's quantum vibrations of the atoms that the zero-point terms cover, with those under 50 cm⁻¹ raised to that. The spread is that of the methods with dispersion. It isn't the whole error, since tunnelling, other paths, anharmonic motion and the other atoms' entropy are left out. None is given where a barrier is too low for the theory, or from a molecule that the method binds by under 3kT. They haven't been checked against measurements, and aren't rates of growth or etching.", "tables": [{"of": "From the adsorbed complex over the saddle. The molecule can desorb instead, so this doesn't rank gases by how readily they react.", "rates": [{"celsius": 100, "log10_per_second": {"r²SCAN+rVV10": 1.5, "HSE06-D3(BJ)": 1.6, "rev-vdW-DF2": 0.1, "RPBE": null, "ωB97M-V": 0.8}, "spread_in_decades": 1.5}, {"celsius": 200, "log10_per_second": {"r²SCAN+rVV10": 3.7, "HSE06-D3(BJ)": 3.8, "rev-vdW-DF2": 2.7, "RPBE": null, "ωB97M-V": 3.2}, "spread_in_decades": 1.1}, {"celsius": 300, "log10_per_second": {"r²SCAN+rVV10": 5.2, "HSE06-D3(BJ)": 5.2, "rev-vdW-DF2": 4.3, "RPBE": null, "ωB97M-V": 4.7}, "spread_in_decades": 0.9}, {"celsius": 400, "log10_per_second": {"r²SCAN+rVV10": 6.2, "HSE06-D3(BJ)": 6.2, "rev-vdW-DF2": 5.5, "RPBE": null, "ωB97M-V": 5.8}, "spread_in_decades": 0.7}]}]}, "states": {"about": "All of these are r²SCAN+rVV10's, unless a key names another method. An atom's number is its place in the cell, and a bonded neighbour is any atom within about 1.3 times the sum of the covalent radii, which at a saddle can be a mere contact. Energies count from the surface before the step, with any arriving gas far away. An imaginary wavenumber is from DFT's curvature along a direction that the optimiser's model gave, so its size is a lower limit. Stiff vibrations are the harmonic ones above 1300 cm⁻¹, of the atoms around the reacting bonds alone. A slab's gap and edges are those of the whole thin slab at its k-points, surface states and underside included, so they aren't the material's own. Where a molecule has no bound empty level, its LUMO is a state of its box. The dipole is the whole cell's, and is positive where its positive end is on top.", "in_order": [{"state": "the surface before the step", "is": "a minimum", "lengths_Å": {"N134–H137": 1.01}, "stiff_vibrations_per_cm": [1536, 3524, 3626], "bonded_neighbours_Å": {"N134": "H140 1.01, H137 1.01, Si86 1.73", "H137": "N134 1.01"}, "bader_charges_e": {"N134": -1.57, "H137": 0.36}, "gap_eV": {"r²SCAN+rVV10": 3.73, "HSE06-D3(BJ)": 4.21}, "band_edges_from_the_vacuum_eV": {"r²SCAN+rVV10": {"highest_filled": -4.25, "lowest_empty": -0.52}, "HSE06-D3(BJ)": {"highest_filled": -4.84, "lowest_empty": -0.63}}, "dipole_e_Å": 0.76}, {"state": "the arriving gas", "is": "a molecule of HfC₁₂H₃₂N₄", "lengths_Å": {"Hf160–N175": 2.03}, "bonded_neighbours_Å": {"Hf160": "N175 2.03, N163 2.04, N199 2.05, N187 2.05", "N175": "C174 1.45, C176 1.45, Hf160 2.03"}, "bader_charges_e": {"Hf160": 2.41, "N175": -1.27}, "homo_lumo_gap_eV": {"r²SCAN+rVV10": 4.32, "HSE06-D3(BJ)": 4.77}}, {"state": "the adsorbed complex", "is": "a minimum off the path, the lowest that was found with the gas whole, which may lie at another site", "energy_eV": -0.98, "lengths_Å": {"Hf160–N175": 2.05, "N187–H147": 2.25, "N199–H155": 2.35}, "bonded_neighbours_Å": {"H147": "N143 1.01", "H155": "N152 1.01", "Hf160": "N163 2.03, N199 2.04, N175 2.05, N187 2.06, C164 2.87", "N175": "C176 1.45, C174 1.45, Hf160 2.05", "N187": "C188 1.45, C186 1.45, Hf160 2.06", "N199": "C200 1.45, C198 1.46, Hf160 2.04"}, "bader_charges_e": {"H147": 0.4, "H155": 0.39, "Hf160": 2.39, "N175": -1.27, "N187": -1.27, "N199": -1.27, "sum over the atoms from the gas": 0.02}, "gap_eV": {"r²SCAN+rVV10": 3.46, "HSE06-D3(BJ)": 3.93}, "dipole_e_Å": 0.84}, {"state": "the path's start", "is": "a minimum", "energy_eV": -0.84, "lengths_Å": {"H137–N175": 2.39, "Hf160–N134": 2.66, "N134–H137": 1.02, "Hf160–N175": 2.05}}, {"state": "the saddle", "is": "a saddle", "energy_eV": -0.11, "lengths_Å": {"H137–N175": 1.28, "Hf160–N134": 2.39, "N134–H137": 1.34, "Hf160–N175": 2.22}, "angles_deg": {"N134–H137–N175": 150, "Hf160–N175–H137": 73, "H137–N134–Hf160": 66, "N175–Hf160–N134": 67}, "imaginary_wavenumber_per_cm": 1232, "bonded_neighbours_Å": {"N134": "H140 1.02, H137 1.34, Si86 1.74, Hf160 2.39", "H137": "N175 1.28, N134 1.34, Hf160 2.22", "Hf160": "N187 2.05, N199 2.07, N163 2.07, N175 2.22, N134 2.39, H137 2.22", "N175": "H137 1.28, C176 1.46, C174 1.47, Hf160 2.22"}, "bader_charges_e": {"N134": -1.78, "H137": 0.46, "Hf160": 2.47, "N175": -1.23}, "gap_eV": {"r²SCAN+rVV10": 3.67, "HSE06-D3(BJ)": 4.18}, "dipole_e_Å": 0.6}, {"state": "the path's end", "is": "a minimum", "energy_eV": -0.49, "lengths_Å": {"H137–N175": 1.02, "Hf160–N134": 2.21, "N134–H137": 2.24, "Hf160–N175": 2.35}, "bonded_neighbours_Å": {"N134": "H140 1.02, Si86 1.73, Hf160 2.21", "H137": "N175 1.02", "Hf160": "N187 2.06, N199 2.08, N163 2.12, N134 2.21, N175 2.35", "N175": "H137 1.02, C176 1.48, C174 1.50, Hf160 2.35"}, "bader_charges_e": {"N134": -1.84, "H137": 0.4, "Hf160": 2.48, "N175": -1.12}, "gap_eV": {"r²SCAN+rVV10": 3.58, "HSE06-D3(BJ)": 4.07}, "dipole_e_Å": 0.63}, {"state": "the surface after the step", "is": "a minimum", "lengths_Å": {"Hf160–N134": 2.06}, "stiff_vibrations_per_cm": [3340], "bonded_neighbours_Å": {"N134": "H140 1.03, Si86 1.73, Hf160 2.06", "Hf160": "N163 2.02, N187 2.04, N134 2.06, N199 2.07, C164 2.86"}, "bader_charges_e": {"N134": -1.83, "Hf160": 2.42}, "gap_eV": {"r²SCAN+rVV10": 3.63, "HSE06-D3(BJ)": 4.09}, "band_edges_from_the_vacuum_eV": {"r²SCAN+rVV10": {"highest_filled": -4.2, "lowest_empty": -0.57}, "HSE06-D3(BJ)": {"highest_filled": -4.8, "lowest_empty": -0.7}}, "dipole_e_Å": 0.8}, {"state": "the leaving gas", "is": "a molecule of C₃H₉N", "lengths_Å": {"H137–N175": 1.01}, "bonded_neighbours_Å": {"H137": "N175 1.01", "N175": "H137 1.01, C176 1.45, C174 1.45"}, "bader_charges_e": {"H137": 0.33, "N175": -1.03}, "homo_lumo_gap_eV": {"r²SCAN+rVV10": 5.15, "HSE06-D3(BJ)": 5.6}}]}, "structures": {"about": "Positions in Å of the reacting groups and the atoms that hold them, with the vacuum along +z. The slab is periodic in its plane, so two bonded atoms may be printed a cell apart. The minima and saddles are r²SCAN+rVV10's.", "the path's start": "Si86 1.50 9.82 13.04; N134 1.81 8.97 14.56; H137 2.81 8.89 14.71; H140 1.50 8.00 14.45; Hf160 1.73 9.32 17.19; C161 3.70 10.44 20.84; C162 3.13 9.26 20.05; N163 1.99 9.59 19.22; C164 0.81 9.86 20.02; H165 4.03 11.24 20.17; H166 2.96 10.86 21.53; H167 4.56 10.12 21.44; H168 2.86 8.46 20.76; H169 3.92 8.86 19.41; H170 -0.07 9.96 19.39; H171 0.62 9.05 20.73; H172 0.89 10.79 20.61; C173 5.26 7.18 17.29; C174 4.27 7.91 16.38; N175 3.76 9.18 16.89; C176 4.77 10.16 17.21; H177 4.84 6.98 18.27; H178 6.18 7.77 17.43; H179 5.55 6.23 16.84; H180 4.75 8.03 15.40; H181 3.41 7.24 16.21; H182 5.46 9.82 18.00; H183 4.29 11.07 17.58; H184 5.38 10.45 16.34; C185 1.89 5.18 17.68; C186 1.57 6.58 18.22; N187 0.86 7.44 17.28; C188 -0.52 7.03 17.13; H189 0.98 4.60 17.49; H190 2.49 4.62 18.40; H191 2.45 5.26 16.75; H192 1.01 6.49 19.16; H193 2.52 7.06 18.49; H194 -0.97 7.48 16.24; H195 -1.14 7.29 18.00; H196 -0.62 5.94 16.99; C197 1.98 12.91 17.78; C198 0.58 12.33 17.67; N199 0.56 11.03 17.02; C200 -0.80 10.59 16.80; H201 1.96 13.88 18.28; H202 2.42 13.04 16.79; H203 2.61 12.24 18.37; H204 -0.06 13.04 17.11; H205 0.13 12.26 18.68; H206 -1.31 11.15 16.00; H207 -1.43 10.67 17.70; H208 -0.82 9.54 16.49", "the saddle": "Si86 1.50 9.80 13.11; N134 1.85 9.00 14.61; H137 3.00 9.15 15.28; H140 1.72 8.00 14.45; Hf160 1.56 9.27 16.96; C161 4.03 10.64 20.33; C162 3.53 9.40 19.59; N163 2.28 9.56 18.88; C164 1.18 9.75 19.83; H165 4.18 11.47 19.63; H166 3.33 10.97 21.10; H167 4.98 10.44 20.82; H168 3.43 8.58 20.33; H169 4.30 9.08 18.89; H170 0.22 9.73 19.32; H171 1.17 8.95 20.58; H172 1.24 10.71 20.36; C173 4.79 6.99 17.40; C174 4.19 7.66 16.17; N175 3.69 9.03 16.36; C176 4.70 10.04 16.66; H177 4.07 6.91 18.21; H178 5.66 7.52 17.78; H179 5.12 5.98 17.13; H180 4.93 7.65 15.36; H181 3.35 7.06 15.82; H182 5.56 9.61 17.18; H183 4.28 10.81 17.31; H184 5.06 10.54 15.76; C185 1.52 5.24 17.99; C186 1.05 6.62 18.47; N187 0.61 7.50 17.39; C188 -0.69 7.10 16.90; H189 0.71 4.67 17.54; H190 1.90 4.65 18.83; H191 2.32 5.35 17.26; H192 0.24 6.49 19.21; H193 1.88 7.11 19.00; H194 -0.88 7.52 15.91; H195 -1.51 7.41 17.57; H196 -0.78 6.01 16.79; C197 1.95 12.81 17.53; C198 0.54 12.26 17.63; N199 0.38 10.96 17.00; C200 -1.04 10.64 16.88; H201 2.03 13.77 18.04; H202 2.23 12.96 16.48; H203 2.65 12.11 18.00; H204 -0.15 12.98 17.15; H205 0.23 12.21 18.68; H206 -1.55 11.26 16.13; H207 -1.57 10.77 17.84; H208 -1.18 9.60 16.58", "the path's end": "Si86 1.49 9.79 13.14; N134 1.87 9.02 14.63; H137 3.90 9.49 15.43; H140 1.75 8.01 14.49; Hf160 1.77 9.35 16.82; C161 4.00 10.80 20.38; C162 3.62 9.52 19.64; N163 2.44 9.61 18.81; C164 1.27 9.74 19.68; H165 4.16 11.63 19.69; H166 3.23 11.11 21.09; H167 4.93 10.65 20.95; H168 3.48 8.72 20.39; H169 4.47 9.20 19.04; H170 0.34 9.70 19.11; H171 1.23 8.92 20.41; H172 1.26 10.68 20.25; C173 4.75 7.07 17.58; C174 4.45 7.77 16.28; N175 4.08 9.22 16.39; C176 5.14 10.11 16.92; H177 3.92 7.13 18.29; H178 5.64 7.47 18.07; H179 4.94 6.02 17.37; H180 5.29 7.68 15.59; H181 3.60 7.29 15.79; H182 5.92 9.53 17.42; H183 4.73 10.81 17.64; H184 5.60 10.68 16.11; C185 1.54 5.33 18.02; C186 1.11 6.74 18.43; N187 0.80 7.61 17.30; C188 -0.48 7.26 16.72; H189 0.72 4.78 17.54; H190 1.85 4.76 18.89; H191 2.37 5.39 17.32; H192 0.24 6.67 19.11; H193 1.91 7.20 19.01; H194 -0.57 7.63 15.70; H195 -1.33 7.66 17.31; H196 -0.63 6.17 16.67; C197 2.16 12.84 17.33; C198 0.77 12.28 17.58; N199 0.54 11.02 16.90; C200 -0.89 10.73 16.85; H201 2.33 13.74 17.94; H202 2.27 13.12 16.28; H203 2.92 12.11 17.61; H204 0.03 13.02 17.23; H205 0.59 12.18 18.66; H206 -1.43 11.44 16.21; H207 -1.35 10.77 17.85; H208 -1.07 9.74 16.44"}, "notes_on_the_results": {"doubts": ["The products apart lie below the path's end, so the surface or the molecule has rearranged, and the desorption energy is no plain binding energy."]}, "run_times": ["search for the step's paths with the learned potential PET-MAD and D3(BJ) (208 atoms): 13,445 s on 16 vCPUs (AMD EPYC).", "first guesses at the step's saddles with the learned potential PET-MAD and D3(BJ) (208 atoms): 1,468 s on 16 vCPUs (AMD EPYC).", "searches for saddles and their ends with a learned potential, and not DFT, 3 runs (208 atoms): 35 to 328 s each on one shared H100.", "turning groups about their bonds, with no energies: 4 s on 4 vCPUs (AMD EPYC).", "relaxations with a learned potential, and not DFT, 2 runs (195 to 208 atoms): 31 to 78 s each on one shared H100.", "checks of the proposed structures with the learned potential PET-MAD and D3(BJ), 2 runs (208 atoms): 112 to 601 s each on 8 vCPUs (AMD EPYC, Intel Xeon).", "r²SCAN+rVV10 relaxation in our DFT code, with the learned potential PET-MAD choosing the steps, 10 runs (159 to 208 atoms): 35 to 274 s each on 16 vCPUs (AMD EPYC).", "r²SCAN+rVV10 single point in our DFT code, with a search for lower electronic states, 13 runs (159 to 208 atoms): 53 to 150 s each on 16 vCPUs (AMD EPYC).", "r²SCAN+rVV10 relaxation of a molecule in our DFT code, with the learned potential PET-MAD choosing the steps (49 atoms): 59 s on 16 vCPUs (AMD EPYC).", "r²SCAN+rVV10 single point of a molecule in our DFT code, with a search for lower electronic states (49 atoms): 69 s on 16 vCPUs (AMD EPYC).", "r²SCAN+rVV10 search for saddles and their ends in our DFT code, with the learned potential PET-MAD choosing the steps (208 atoms): 1,689 s on 16 vCPUs (AMD EPYC).", "search for the lowest product with the learned potential PET-MAD and D3(BJ) (208 atoms): 1,248 s on 16 vCPUs (AMD EPYC).", "r²SCAN+rVV10 relaxation of a molecule in our DFT code, with the learned potential PET-MAD choosing the steps, 2 runs (13 atoms): 37 to 38 s each on 8 vCPUs (AMD EPYC).", "r²SCAN+rVV10 single point of a molecule in our DFT code, with a search for lower electronic states, 2 runs (13 atoms): 26 to 27 s each on 8 vCPUs (AMD EPYC).", "rev-vdW-DF2 single point in our DFT code, with a search for lower electronic states, 2 runs (159 to 195 atoms): 37 to 65 s each on 16 vCPUs (AMD EPYC).", "RPBE single point in our DFT code, with a search for lower electronic states, 2 runs (159 to 195 atoms): 23 to 50 s each on 16 vCPUs (AMD EPYC).", "HSE06-D3(BJ) single point in our DFT code, with a search for lower electronic states (195 atoms): 17 s on one H100.", "ωB97M-V single point in our DFT code, with a search for lower electronic states, 2 runs (159 to 195 atoms): 23 to 35 s each on one H200.", "rev-vdW-DF2 single point of a molecule in our DFT code, with a search for lower electronic states (49 atoms): 48 s on 16 vCPUs (AMD EPYC).", "RPBE single point of a molecule in our DFT code, with a search for lower electronic states (49 atoms): 21 s on 16 vCPUs (AMD EPYC).", "HSE06-D3(BJ) single point of a molecule in our DFT code, with a search for lower electronic states (49 atoms): 12 s on one H200.", "ωB97M-V single point of a molecule in our DFT code, with a search for lower electronic states (49 atoms): 19 s on one H200.", "rev-vdW-DF2 single point of a molecule in our DFT code, with a search for lower electronic states (13 atoms): 26 s on 8 vCPUs (AMD EPYC).", "RPBE single point of a molecule in our DFT code, with a search for lower electronic states (13 atoms): 23 s on 8 vCPUs (Intel Xeon).", "HSE06-D3(BJ) single point of a molecule in our DFT code, with a search for lower electronic states (13 atoms): 30 s on 8 vCPUs (AMD EPYC).", "ωB97M-V single point of a molecule in our DFT code, with a search for lower electronic states (13 atoms): 77 s on 8 vCPUs (AMD EPYC).", "HSE06-D3(BJ) single point in our DFT code, with a search for lower electronic states (159 atoms): 14 s on one H200.", "rev-vdW-DF2 single points on 4 structures in our DFT code, with a search for lower electronic states (208 atoms): 248 s on 16 vCPUs (AMD EPYC).", "RPBE single points on 4 structures in our DFT code, with a search for lower electronic states (208 atoms): 201 s on 16 vCPUs (AMD EPYC).", "HSE06-D3(BJ) single points on 4 structures in our DFT code, with a search for lower electronic states (208 atoms): 56 s on one H200.", "ωB97M-V single points on 4 structures in our DFT code, with a search for lower electronic states (208 atoms): 124 s on one H200.", "r²SCAN+rVV10 force constants by finite differences in our DFT code, 6 runs (49 to 208 atoms): 209 to 1,341 s each on 16 vCPUs (AMD EPYC).", "r²SCAN+rVV10 force constants by finite differences in our DFT code (13 atoms): 198 s on 8 vCPUs (AMD EPYC)."]}